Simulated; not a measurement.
{"material": "amorphous Co₆₅Ni₂₀P₁₅", "nominal_atomic_percent": {"Co": 65.0, "Ni": 20.0, "P": 15.0}, "how_its_cells_were_made": "The learned potential PET-OMat-S 1.0 cooled 4 melts of about 100 atoms (starting temperature 1600 to 1800 K) at 18 to 19 K/ps, with its pressure corrected to DFT's, to 45% of their starting temperature, and then to 300 K in a few ps. VASP, in r²SCAN at one k-point, with collinear spin from a ferromagnetic start, then relaxed each glass's atoms and volume at 0 K. So fast a quench leaves more disorder than a real glass has, and the composition may really crystallise or unmix.", "cell": "Number 4 of 4. One cell's values scatter about the glass's.", "atoms_in_the_cell": {"Co": 65, "Ni": 20, "P": 15}, "structure": {"method": "A learned potential's quench, relaxed in r²SCAN by VASP.", "cubic_cell_side_angstrom": 10.304, "positions_angstrom": {"Co": [[7.94, 8.85, 4.29], [5.97, 9.51, 8.29], [0.38, 6.44, 6.82], [7.85, 2.55, 7.52], [8.49, 5.62, 0.76], [8.18, 0.13, 8.27], [7.67, 7.72, 9.19], [6.61, 9.32, 2.33], [3.18, 3.51, 7.82], [7.21, 5.12, 8.98], [3.11, 3.61, 10.18], [6.64, 4.85, 6.39], [1.49, 0.56, 5.43], [8.96, 4.54, 6.83], [10.2, 0.13, 6.92], [1.83, 8.51, 6.7], [2.13, 1.33, 3.39], [6.23, 2.25, 5.85], [7.44, 6.84, 2.93], [8.17, 3.08, 4.68], [9.69, 6.08, 8.94], [3.99, 1.88, 1.64], [5.06, 7.82, 9.84], [7.58, 8.66, 6.66], [0.21, 2.95, 3.67], [3.62, 9.56, 8.6], [4.72, 5.3, 9.11], [2.81, 9.94, 2.01], [5.64, 2.69, 3.56], [9.65, 0.75, 4.27], [7.12, 4.04, 2.25], [3.95, 1.43, 5.13], [3.73, 7.12, 4.57], [6.31, 7.08, 5.24], [7.14, 0.82, 3.85], [1.3, 7.09, 4.73], [5.2, 5.15, 4.03], [2.75, 8.5, 0.15], [8.89, 1.43, 0.0], [9.3, 3.76, 9.2], [6.61, 1.48, 1.58], [4.5, 8.2, 2.01], [10.03, 8.67, 5.39], [10.0, 2.41, 6.07], [7.24, 9.79, 0.13], [1.86, 3.26, 1.87], [5.7, 5.76, 1.0], [0.83, 3.96, 7.47], [3.44, 7.13, 8.24], [8.08, 0.69, 6.0], [3.1, 9.38, 4.38], [8.87, 10.15, 2.14], [5.87, 10.23, 5.67], [4.83, 0.34, 3.16], [0.89, 9.48, 3.49], [0.69, 9.22, 1.16], [0.53, 1.23, 1.7], [9.15, 5.08, 3.18], [8.77, 6.6, 5.18], [0.86, 5.35, 2.36], [5.91, 6.93, 7.78], [0.96, 2.54, 9.97], [4.38, 3.76, 5.8], [2.04, 5.36, 8.87], [9.65, 8.38, 7.89]], "Ni": [[1.1, 9.72, 8.96], [0.35, 4.83, 5.08], [3.29, 6.19, 0.51], [6.47, 1.48, 9.36], [4.85, 10.18, 0.45], [9.59, 3.45, 1.38], [5.62, 3.41, 8.0], [1.91, 1.48, 7.75], [2.0, 2.99, 5.51], [2.5, 0.8, 0.01], [2.58, 4.95, 3.95], [2.52, 5.48, 6.38], [4.49, 8.43, 6.48], [0.83, 6.89, 0.51], [4.18, 4.21, 2.02], [2.08, 7.57, 2.48], [9.87, 7.52, 3.09], [8.92, 7.96, 1.0], [4.72, 1.26, 7.51], [5.49, 3.42, 0.26]], "P": [[8.13, 6.56, 7.37], [4.6, 5.99, 6.3], [4.29, 1.79, 9.57], [9.4, 9.53, 9.88], [5.39, 8.65, 4.13], [7.29, 5.09, 4.31], [7.59, 3.33, 0.11], [1.27, 7.54, 8.71], [3.46, 3.02, 3.7], [3.82, 6.21, 2.6], [10.02, 1.87, 8.29], [3.26, 10.25, 6.56], [6.79, 7.61, 0.94], [0.66, 4.71, 0.16], [8.58, 2.05, 2.68]]}}, "density": {"method": "The volume that VASP's r²SCAN gave after the learned potential's quench.", "known_error": "Against 31 measured amorphous metals it was 3% high on average, and its root-mean-square error in a change was 9%.", "g_per_cm3": 8.3}}